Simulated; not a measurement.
{"formula": "Hf6PdTe2", "space_group": "P-62m", "property": "Bader charges", "method": {"name": "r²SCAN, with Bader's analysis of the density", "program": "our DFT code", "known_error": "In our tests on over 100 crystals, our DFT code's and VASP's mean charges of an element differed by 0.01 e in the median, and by about 0.3 e at most, in perchlorates, where our DFT code's match a calculation with all the electrons."}, "notes": ["Sites are numbered by element in the order of the structure's list, and are given only where an element's atoms differ by 0.05 e or more.", "A Bader charge is not an oxidation state: in a salt it's usually smaller, and in an alloy it also counts how the atoms share the space.", "Our own script averages the atoms' charges, and gives any maximum of the density on a bond between two like atoms of a non-metal or metalloid to those atoms.", "Electrons between the atoms, as in an electride, count as an atom's unless the density has a maximum there.", "The values leave out spin–orbit coupling."], "values": {"mean_charges_e": {"Hf": 0.95, "Pd": -2.22, "Te": -1.74}, "charges_of_unlike_sites_e": {"Hf1": 0.85, "Hf2": 1.06}, "mean_basin_volumes_Å3": {"Hf": 17.9, "Pd": 23.9, "Te": 29.1}}, "structure": {"cell": {"a": 7.682, "c": 3.706}, "sites": [["Hf", "3f", 0.4074, 0, 0], ["Hf", "3g", 0.7515, 0, 0.5], ["Pd", "1a", 0, 0, 0], ["Te", "2d", "1/3", "2/3", 0.5]], "relaxed_in": "r²SCAN", "starting_structure": "a calculated one from the Alexandria database"}, "ground_state": {"method": "r²SCAN", "program": "our DFT code", "energy_above_hull_meV_per_atom": 60, "magnetic_order": "none"}, "run_times": {"this_property": ["Our DFT code, r²SCAN single point with Bader charges (9 atoms, 637 k-points): 83 s on 4 vCPUs (Intel Xeon)."]}}